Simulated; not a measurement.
{"formula": "GeNb2O6", "space_group": "Cc", "property": "point defect", "of": {"defect": "As on Ge's site"}, "method": {"name": "HSE06 supercell at one k-point, with the atoms held where r²SCAN left them after a search in PBEsol, and corrected for its size", "program": "VASP 6.6.1, with our DFT code for the band gap and the permittivities, and pydefect 0.10.1 for the correction"}, "notes": ["Charges from +1 to −1 were calculated, in a supercell of 72 atoms whose images lie 10.4 Å apart. There, at one mean-value k-point, away from Γ, VASP relaxed eight defect structures with PBEsol, and then, with r²SCAN, the best at each charge that the defect held. A relaxation stops, often at its first step in the second functional, once it is predicted to gain under 4 meV more in the first or 8 meV in the second, and that gain is counted. One that runs out of steps may have up to 50 meV left. The size correction (after Kumagai and Oba) uses a static permittivity of 20 to 47 by axis.", "No charge more positive than +1 was calculated, so this As was never pentavalent, and a level may be missing low in the gap. Only the nearest neighbours are listed, so longer bonds may be left out.", "In such a compound of Nb, HSE06's gap may be too wide as well as too narrow, and the levels' depths err with it.", "The remaining notes are on the crystal's structure and ground state.", "The gap in r²SCAN is typically 20 to 30% too narrow, by our tests."], "caution": "Some of these results are doubtful; see the notes after them.", "values": {"host_band_gap_eV": 2.69, "stable_charges": [1, 0], "further_charges_may_be_stable": true, "transition_levels": [{"charges": "+1/0", "above_valence_band_eV": 2.34, "below_conduction_band_eV": 0.35}]}, "structure": {"cell": {"a": 16.862, "b": 4.876, "c": 5.574, "beta": 89.99}, "sites": [["Ge", "4a", 0, 0.1895, 0], ["Nb", "4a", 0.1627, 0.2457, 0.3805], ["Nb", "4a", 0.3255, 0.2567, 0.0232], ["O", "4a", 0.0599, 0.077, 0.2946], ["O", "4a", 0.1321, 0.4588, 0.6309], ["O", "4a", 0.2083, 0.0612, 0.0457], ["O", "4a", 0.2713, 0.4371, 0.3423], ["O", "4a", 0.3483, 0.0415, 0.7598], ["O", "4a", 0.4213, 0.4253, 0.0756]], "relaxed_in": "r²SCAN", "starting_structure": "a guess, made by putting other elements into another crystal's structure, and relaxing or resizing it with learned potentials"}, "ground_state": {"method": "r²SCAN", "program": "our DFT code", "energy_above_hull_meV_per_atom": 17, "magnetic_order": "none"}, "notes_on_the_results": {"notes": ["VASP then ran HSE06 on two of the defect's structures and on the perfect cell, with the atoms held. Those are the states that were stable in r²SCAN or might become so, and the hybrid hasn't tested any other charge. The valence-band top is the perfect cell's highest level, moved by r²SCAN's step from its k-point to the true top, and the gap of 2.7 eV is HSE06's by our DFT code.", "As the Fermi level rises through the gap, the defect's charge goes from +1 to 0. (+1/0) lies 2.34 eV above the valence-band top and 0.35 eV below the conduction-band bottom. No negative state was found to be stable in the gap (but no starting structure put a second electron into the first one's distortion).", "Counting from the valence-band top, the study from r²SCAN's energies, in the same gap, has (+1/0) at 2.34 eV. That study's energy at a charge of 0 isn't plain r²SCAN's, whose self-interaction tends to spread a carrier. The trapped electron's energy is taken from its orbital, as calculated in the same structure without that carrier.", "At a charge of +1, it has 3 O at 1.77 to 1.85 Å, where Ge had 3 O at 1.90 to 2.00 Å. At a charge of 0, with one unpaired electron and 60% of the atoms' spin on one Nb, it has 3 O at 1.78 to 1.85 Å, where Ge had 3 O at 1.90 to 2.00 Å.", "With self-interaction taken out, the study in r²SCAN traps an electron 0.35 eV from the conduction-band bottom, at a charge of 0. Methods can differ by half an eV or more on such a carrier, even on one structure.", "At a charge of −1 the extra electrons spread widely from each of the search's usual starting structures that settled in PBEsol, whose conduction band lies too low. So three distorted starting structures were relaxed again at a k-point where that band lies 0.09 eV higher. None gave a settled structure with those electrons localised in the gap. A DX centre isn't ruled out."], "on_the_method": {"known_error": "Twenty donors' levels were 0.13 eV from measured ones on average, but the eight deeper than 0.1 eV were 0.3 off and the worst 1.2."}}, "run_times": {"this_property": ["Our DFT code, r²SCAN single point (18 atoms, 36 k-points): 14 s on 4 vCPUs (Intel Xeon).", "Our DFT code, HSE06 single point with band energies (18 atoms, 36 k-points, bands at 2 k-points): 46 s on 16 vCPUs (AMD EPYC).", "Our DFT code, r²SCAN single point with band energies (18 atoms, 100 k-points, bands at 4 k-points): 39 s on 4 vCPUs (Intel Xeon).", "Our DFT code, r²SCAN DFPT Γ-point phonons, permittivity and Born charges with their ground state (18 atoms, 72 k-points, further k-points of its own for the field's response): 89 s on 16 vCPUs (AMD EPYC).", "pydefect, finite-size charge corrections, 15 runs: 1 to 3 s each on 4 vCPUs (AMD EPYC), summing to 32 s.", "Its runs, timed or not, include those on the perfect crystal, and the semilocal search for the defect's structures."]}}